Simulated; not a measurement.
{"material": "amorphous Si₀.₈Tm₀.₂O₁.₉ on 4H-SiC", "family": "amorphous insulators on GaN and silicon carbide", "design": {"channel": "4H-SiC", "host": "Si", "guest": "Tm", "share": 0.2, "nitrogen": 0}, "what": "one cell of amorphous Si₀.₈Tm₀.₂O₁.₉", "formula": "Tm8O76Si32", "method": "Quenched from the melt with the learned potential PET-MAD, which also gave the vibrations, and relaxed with its cell in r²SCAN (our DFT code). The gap with vibrations is from one snapshot, so its difference from the gap at rest is noisy. A gap is at Γ. It passes over one filled level for every 20 anions, and up to as many empty ones that are spread over fewer than ten atoms. The optical permittivity is from r²SCAN in VASP.", "check_against_measurements": {"summary": "Barriers for holes were compared with 18 photoemission values from three groups, mostly of simple oxides on GaN. A change of insulator within one group's values was 0.63 eV off, against 1.03 eV for predicting no change, but among the metal oxides alone it was hardly better than predicting no change. Barriers for electrons failed the same check (1.6 eV off, no better than no change), and oxynitrides, the interface's own dipole and the other properties are unchecked.", "properties": {"barrier for holes": {"bar": "missed, with an error in a change of 0.63 eV, where 0.5 was allowed and predicting no change gives 1.03", "least_change_taken_as_resolved": "0.65 eV"}}, "failed": {"barrier for electrons": "an error in a change of 1.63 eV, against a bar of 0.50 and 1.60 for predicting no change"}}, "known_limit": "Against 12 measured cases on GaN and SiC, ten of this method's conduction edges were within about 0.8 eV, as often high as low. MgO's was about 3 eV too low, and that of an oxide of Al and Ti 1.5 eV too high. So a change in the barrier for electrons between insulators was no better than predicting none. Where our DFT code holds a lanthanide's 4f shell in the core, it uses pslibrary's PAW files with an added f projector. That projector was set by agreement with VASP, so a repeat in VASP isn't wholly independent.", "caveats": ["The learned potential treated Tm as Lu. DFT has Tm with its 4f shell in the core, so the edges leave out any 4f levels.", "By our own rule, a cell is partly crystallised if its cations' strongest Bragg peak is over half a perfect crystal's. Glassy ones have 0.15 to 0.4 of it, and some lie between.", "The hybrid's gaps of these glasses can miss those of real films by about 2 eV either way. Silica's is 9.9 eV against a measured 8.9 (Afanas'ev and Stesmans, 2000), and MgO's barriers on GaN are 2.3 eV for holes and 0.1 for electrons, against a measured 1.2 and 2.8 (Supardan and colleagues, 2019)."], "quench_ps": 13.8, "partly_crystallised": false, "density_g_cm3": 3.242, "optical_permittivity_zz": 2.291, "gap_ev": {"r2scan": 5.089, "hse06": 6.164, "dielectric_dependent_pbe0": 8.767, "dielectric_dependent_pbe0_with_vibrations": 8.704}, "cations": {"Si": {"anions_around": 4.0, "median_bond_angstrom": 1.618}, "Tm": {"anions_around": 6.125, "median_bond_angstrom": 2.233}}, "largest_force_left_ev_angstrom": 0.035, "structure_from_learned_potential": {"lattice_angstrom": [[12.052, 0.0, 0.0], [0.0, 12.052, 0.0], [0.0, 0.0, 12.052]], "sites_fractional": [["Si", 0.9384, 0.3432, 0.6589], ["O", 0.1558, 0.3039, 0.9001], ["O", 0.432, 0.414, 0.4575], ["O", 0.9633, 0.7809, 0.1876], ["O", 0.8087, 0.5587, 0.4929], ["O", 0.2729, 0.7001, 0.8868], ["Si", 0.115, 0.5004, 0.1317], ["Si", 0.3817, 0.3134, 0.3926], ["O", 0.3349, 0.4474, 0.8686], ["Tm", 0.0942, 0.2095, 0.4634], ["O", 0.2028, 0.4916, 0.0281], ["O", 0.0484, 0.2672, 0.6369], ["Tm", 0.3915, 0.58, 0.4776], ["Tm", 0.2503, 0.7222, 0.7133], ["O", 0.2433, 0.3134, 0.4032], ["O", 0.3404, 0.5508, 0.6658], ["O", 0.4326, 0.4912, 0.1311], ["Tm", 0.3871, 0.0798, 0.287], ["O", 0.6472, 0.0671, 0.8283], ["O", 0.878, 0.7359, 0.3862], ["Si", 0.1746, 0.9909, 0.4236], ["Si", 0.3649, 0.4335, 0.7326], ["O", 0.8467, 0.345, 0.5632], ["O", 0.4879, 0.9927, 0.4069], ["Si", 0.7107, 0.1047, 0.9429], ["Si", 0.8898, 0.9555, 0.8792], ["O", 0.1565, 0.4271, 0.2377], ["O", 0.7496, 0.7806, 0.2109], ["O", 0.8845, 0.6248, 0.0203], ["O", 0.3977, 0.0842, 0.645], ["O", 0.5405, 0.1394, 0.2397], ["O", 0.194, 0.0944, 0.3432], ["O", 0.3575, 0.7488, 0.1034], ["O", 0.7005, 0.3812, 0.772], ["Si", 0.7385, 0.8904, 0.5406], ["Si", 0.8524, 0.6835, 0.5069], ["O", 0.3505, 0.9669, 0.1678], ["O", 0.9983, 0.4525, 0.0877], ["O", 0.9607, 0.6749, 0.5865], ["Si", 0.8751, 0.4947, 0.0535], ["Si", 0.2898, 0.8643, 0.1137], ["O", 0.243, 0.8953, 0.9877], ["Tm", 0.5263, 0.1117, 0.546], ["O", 0.4935, 0.4013, 0.718], ["O", 0.2796, 0.7142, 0.5322], ["O", 0.955, 0.124, 0.4158], ["Si", 0.2462, 0.3821, 0.9535], ["Si", 0.6772, 0.9522, 0.7651], ["O", 0.1902, 0.056, 0.5468], ["O", 0.81, 0.9322, 0.7693], ["Si", 0.1675, 0.4245, 0.3702], ["Si", 0.1802, 0.7981, 0.9189], ["Si", 0.7927, 0.3362, 0.8567], ["Tm", 0.383, 0.622, 0.9954], ["O", 0.8305, 0.429, 0.9451], ["Si", 0.52, 0.5535, 0.2229], ["O", 0.6024, 0.4532, 0.2555], ["O", 0.2759, 0.9035, 0.4111], ["Si", 0.9317, 0.9941, 0.4146], ["Si", 0.5408, 0.8732, 0.3842], ["Si", 0.6052, 0.2016, 0.1459], ["O", 0.4612, 0.7956, 0.4682], ["Si", 0.0838, 0.7494, 0.1409], ["O", 0.1358, 0.8248, 0.7971], ["O", 0.1747, 0.8358, 0.1862], ["O", 0.3101, 0.893, 0.6288], ["O", 0.3885, 0.3113, 0.2553], ["O", 0.6544, 0.9577, 0.6282], ["O", 0.6512, 0.4367, 0.5648], ["O", 0.735, 0.7042, 0.8904], ["O", 0.1242, 0.6033, 0.7025], ["O", 0.6185, 0.8216, 0.0382], ["O", 0.2241, 0.5236, 0.4399], ["O", 0.3201, 0.3186, 0.0472], ["O", 0.5295, 0.2983, 0.0863], ["O", 0.6342, 0.1126, 0.05], ["Si", 0.7664, 0.4316, 0.4954], ["O", 0.4197, 0.1946, 0.4342], ["O", 0.9874, 0.0404, 0.8554], ["Tm", 0.1635, 0.4584, 0.6033], ["Tm", 0.0884, 0.1712, 0.8064], ["O", 0.7594, 0.2276, 0.9234], ["O", 0.7667, 0.7635, 0.5755], ["O", 0.901, 0.2988, 0.7807], ["O", 0.8736, 0.9395, 0.3056], ["O", 0.8054, 0.014, 0.9685], ["O", 0.8498, 0.9606, 0.5185], ["O", 0.4553, 0.6067, 0.322], ["O", 0.7979, 0.4727, 0.1615], ["O", 0.5458, 0.8339, 0.2567], ["O", 0.1094, 0.6231, 0.1819], ["O", 0.5862, 0.6448, 0.1504], ["O", 0.0541, 0.9321, 0.4272], ["O", 0.6026, 0.8556, 0.8187], ["Si", 0.6148, 0.7602, 0.9152], ["Si", 0.9911, 0.6075, 0.6982], ["O", 0.9794, 0.472, 0.6718], ["O", 0.0922, 0.7419, 0.0064], ["O", 0.6117, 0.2335, 0.6283], ["O", 0.5183, 0.6718, 0.906], ["Si", 0.7228, 0.3951, 0.2426], ["O", 0.0617, 0.3891, 0.445], ["Si", 0.8664, 0.7045, 0.9123], ["Si", 0.4178, 0.3535, 0.131], ["Si", 0.624, 0.7742, 0.1638], ["Si", 0.2788, 0.03, 0.6538], ["O", 0.2725, 0.3515, 0.6813], ["O", 0.6669, 0.8774, 0.4285], ["O", 0.9258, 0.6437, 0.8063], ["O", 0.7681, 0.3875, 0.3691], ["Si", 0.3345, 0.8311, 0.5074], ["O", 0.9118, 0.83, 0.9263], ["O", 0.7135, 0.2718, 0.1908], ["Si", 0.6118, 0.3579, 0.6701], ["Si", 0.8647, 0.8092, 0.272], ["O", 0.2115, 0.0676, 0.7589]]}, "structure_after_r2scan": {"lattice_angstrom": [[12.259, -0.084, 0.046], [-0.084, 12.219, -0.128], [0.046, -0.128, 11.855]], "sites_fractional": [["Si", 0.9364, 0.3465, 0.661], ["O", 0.156, 0.3045, 0.8988], ["O", 0.4266, 0.4141, 0.461], ["O", 0.9686, 0.7759, 0.1922], ["O", 0.8015, 0.5599, 0.4929], ["O", 0.271, 0.6954, 0.8858], ["Si", 0.1116, 0.5008, 0.1302], ["Si", 0.3787, 0.315, 0.3904], ["O", 0.3315, 0.4495, 0.8662], ["Tm", 0.0987, 0.2067, 0.4649], ["O", 0.2018, 0.4899, 0.0282], ["O", 0.0431, 0.2692, 0.6396], ["Tm", 0.3876, 0.5787, 0.474], ["Tm", 0.2503, 0.7238, 0.7099], ["O", 0.2419, 0.312, 0.395], ["O", 0.3358, 0.5505, 0.6642], ["O", 0.4408, 0.4917, 0.1234], ["Tm", 0.385, 0.0777, 0.2858], ["O", 0.6523, 0.0649, 0.8305], ["O", 0.8743, 0.7338, 0.3871], ["Si", 0.1754, 0.9889, 0.4237], ["Si", 0.362, 0.4346, 0.728], ["O", 0.8454, 0.3516, 0.5653], ["O", 0.4961, 0.9987, 0.3991], ["Si", 0.7144, 0.1054, 0.9461], ["Si", 0.8889, 0.9546, 0.8826], ["O", 0.1467, 0.4227, 0.2335], ["O", 0.7552, 0.7801, 0.2078], ["O", 0.8751, 0.6288, 0.0245], ["O", 0.3955, 0.0824, 0.6419], ["O", 0.5314, 0.1501, 0.2375], ["O", 0.1935, 0.0905, 0.3427], ["O", 0.3584, 0.7391, 0.1053], ["O", 0.6903, 0.3789, 0.7826], ["Si", 0.7397, 0.8901, 0.54], ["Si", 0.8456, 0.6833, 0.5084], ["O", 0.358, 0.9542, 0.1726], ["O", 0.9954, 0.4617, 0.0804], ["O", 0.9509, 0.674, 0.5892], ["Si", 0.8718, 0.5002, 0.0559], ["Si", 0.2942, 0.8531, 0.1188], ["O", 0.2475, 0.8863, 0.9936], ["Tm", 0.5231, 0.1174, 0.5422], ["O", 0.4891, 0.4053, 0.7186], ["O", 0.2852, 0.7172, 0.5256], ["O", 0.9616, 0.1165, 0.4235], ["Si", 0.246, 0.3828, 0.9523], ["Si", 0.6801, 0.9506, 0.7663], ["O", 0.19, 0.0551, 0.5493], ["O", 0.8099, 0.9289, 0.7723], ["Si", 0.1658, 0.42, 0.3667], ["Si", 0.182, 0.7927, 0.922], ["Si", 0.7864, 0.3371, 0.8613], ["Tm", 0.3853, 0.6181, 0.9877], ["O", 0.8229, 0.4322, 0.9492], ["Si", 0.5251, 0.5543, 0.2185], ["O", 0.6042, 0.4566, 0.2534], ["O", 0.2789, 0.9077, 0.4105], ["Si", 0.9372, 0.9882, 0.4187], ["Si", 0.5454, 0.879, 0.3814], ["Si", 0.6013, 0.2061, 0.1432], ["O", 0.4631, 0.8077, 0.4667], ["Si", 0.0874, 0.745, 0.1459], ["O", 0.1402, 0.8235, 0.8001], ["O", 0.1802, 0.828, 0.1931], ["O", 0.3066, 0.8943, 0.6293], ["O", 0.3911, 0.3217, 0.2522], ["O", 0.6589, 0.9586, 0.6286], ["O", 0.6513, 0.4377, 0.5726], ["O", 0.7368, 0.7041, 0.8821], ["O", 0.1213, 0.6102, 0.6918], ["O", 0.6252, 0.8187, 0.0355], ["O", 0.223, 0.5199, 0.4359], ["O", 0.3227, 0.3219, 0.0423], ["O", 0.5291, 0.298, 0.0781], ["O", 0.6346, 0.1124, 0.0523], ["Si", 0.7632, 0.4333, 0.4997], ["O", 0.4133, 0.1977, 0.433], ["O", 0.9867, 0.0369, 0.8544], ["Tm", 0.161, 0.4582, 0.6032], ["Tm", 0.0861, 0.1692, 0.8058], ["O", 0.7606, 0.228, 0.9279], ["O", 0.7601, 0.764, 0.5746], ["O", 0.8926, 0.3048, 0.7818], ["O", 0.8797, 0.9353, 0.3067], ["O", 0.8081, 0.0185, 0.9724], ["O", 0.8541, 0.9541, 0.5219], ["O", 0.4598, 0.6058, 0.3203], ["O", 0.802, 0.4744, 0.1693], ["O", 0.5525, 0.8327, 0.2538], ["O", 0.1113, 0.6209, 0.1858], ["O", 0.5937, 0.6441, 0.1485], ["O", 0.0576, 0.928, 0.4287], ["O", 0.605, 0.8541, 0.8162], ["Si", 0.6185, 0.7584, 0.9098], ["Si", 0.9903, 0.6088, 0.6978], ["O", 0.9818, 0.4731, 0.675], ["O", 0.0923, 0.7389, 0.0087], ["O", 0.6059, 0.2376, 0.6307], ["O", 0.521, 0.672, 0.9005], ["Si", 0.721, 0.3976, 0.2436], ["O", 0.0647, 0.384, 0.447], ["Si", 0.8643, 0.7064, 0.9145], ["Si", 0.4214, 0.3562, 0.125], ["Si", 0.6314, 0.7723, 0.1616], ["Si", 0.2778, 0.0298, 0.6554], ["O", 0.2715, 0.3524, 0.6747], ["O", 0.6694, 0.8816, 0.4261], ["O", 0.931, 0.6442, 0.8119], ["O", 0.7608, 0.3852, 0.3725], ["Si", 0.3369, 0.835, 0.5046], ["O", 0.9085, 0.8316, 0.9318], ["O", 0.7083, 0.2764, 0.1881], ["Si", 0.6071, 0.3603, 0.6757], ["Si", 0.8677, 0.8063, 0.2725], ["O", 0.2124, 0.0694, 0.7633]]}, "run_times": ["r²SCAN and HSE06 on the channel's crystal in our DFT code (8 atoms): 8 s on 16 vCPUs (Intel Xeon).", "melt, quench and vibrations of the glass with PET-MAD, 6 runs (116 atoms): 1,670 to 2,416 s each on 4 vCPUs (AMD EPYC, Intel Xeon).", "r²SCAN relaxation of the glass in our DFT code, 6 runs (116 atoms): 146 to 759 s each on 16 vCPUs (AMD EPYC, Intel Xeon).", "levels of the glass in our DFT code, once with HSE06 and twice with dielectric-dependent PBE0, 6 runs (116 atoms): 254 to 1,258 s each on 16 vCPUs (AMD EPYC, Intel Xeon).", "melt and quench of the insulator on the channel with PET-MAD, 10 runs (296 atoms): 1,083 to 3,422 s each on 16 vCPUs (AMD EPYC).", "r²SCAN relaxation of the stack in our DFT code, 10 runs (392 atoms): 172 to 1,094 s each on 16 vCPUs (AMD EPYC, Intel Xeon)."]}